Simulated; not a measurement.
{"material": "amorphous Si₁O₁.₂₂N₀.₅₂ on GaN", "family": "amorphous insulators on GaN and silicon carbide", "design": {"channel": "GaN", "host": "Si", "guest": null, "share": 0.1, "nitrogen": 0.3}, "what": "one cell of amorphous Si₁O₁.₂₂N₀.₅₂", "formula": "N22O53Si43", "method": "Quenched from the melt with the learned potential PET-MAD, which also gave the vibrations, and relaxed with its cell in r²SCAN (our DFT code). The gap with vibrations is from one snapshot, so its difference from the gap at rest is noisy. A gap is at Γ. It passes over one filled level for every 20 anions, and up to as many empty ones that are spread over fewer than ten atoms. The optical permittivity is from r²SCAN in VASP.", "check_against_measurements": {"summary": "Barriers for holes were compared with 18 photoemission values from three groups, mostly of simple oxides on GaN. A change of insulator within one group's values was 0.63 eV off, against 1.03 eV for predicting no change, but among the metal oxides alone it was hardly better than predicting no change. Barriers for electrons failed the same check (1.6 eV off, no better than no change), and oxynitrides, the interface's own dipole and the other properties are unchecked.", "properties": {"barrier for holes": {"bar": "missed, with an error in a change of 0.63 eV, where 0.5 was allowed and predicting no change gives 1.03", "least_change_taken_as_resolved": "0.65 eV"}}, "failed": {"barrier for electrons": "an error in a change of 1.63 eV, against a bar of 0.50 and 1.60 for predicting no change"}}, "known_limit": "Against 12 measured cases on GaN and SiC, ten of this method's conduction edges were within about 0.8 eV, as often high as low. MgO's was about 3 eV too low, and that of an oxide of Al and Ti 1.5 eV too high. So a change in the barrier for electrons between insulators was no better than predicting none.", "caveats": ["By our own rule, a cell is partly crystallised if its cations' strongest Bragg peak is over half a perfect crystal's. Glassy ones have 0.15 to 0.4 of it, and some lie between.", "The hybrid's gaps of these glasses can miss those of real films by about 2 eV either way. Silica's is 9.9 eV against a measured 8.9 (Afanas'ev and Stesmans, 2000), and MgO's barriers on GaN are 2.3 eV for holes and 0.1 for electrons, against a measured 1.2 and 2.8 (Supardan and colleagues, 2019)."], "quench_ps": 13.8, "partly_crystallised": false, "density_g_cm3": 2.422, "optical_permittivity_zz": 2.597, "gap_ev": {"r2scan": 3.677, "hse06": 4.627, "dielectric_dependent_pbe0": 6.61, "dielectric_dependent_pbe0_with_vibrations": 6.548}, "cations": {"Si": {"anions_around": 3.977, "median_bond_angstrom": 1.644}}, "largest_force_left_ev_angstrom": 0.03, "structure_from_learned_potential": {"lattice_angstrom": [[11.734, 0.0, 0.0], [0.0, 11.734, 0.0], [0.0, 0.0, 11.734]], "sites_fractional": [["Si", 0.1659, 0.1755, 0.5386], ["O", 0.8281, 0.7719, 0.9841], ["Si", 0.0237, 0.4004, 0.8891], ["N", 0.8959, 0.3792, 0.9369], ["N", 0.7864, 0.3628, 0.4951], ["N", 0.1469, 0.898, 0.6527], ["O", 0.5831, 0.5717, 0.8099], ["Si", 0.8931, 0.766, 0.1038], ["O", 0.5226, 0.0035, 0.2361], ["Si", 0.1102, 0.8653, 0.0282], ["N", 0.6123, 0.3296, 0.3794], ["O", 0.467, 0.3777, 0.7819], ["N", 0.0331, 0.466, 0.7535], ["N", 0.7517, 0.8218, 0.7576], ["Si", 0.6061, 0.606, 0.9432], ["O", 0.9098, 0.9751, 0.657], ["O", 0.942, 0.6383, 0.1027], ["O", 0.6226, 0.743, 0.9401], ["O", 0.3672, 0.8658, 0.5966], ["O", 0.4458, 0.5653, 0.4649], ["O", 0.8047, 0.2212, 0.2825], ["O", 0.5304, 0.8483, 0.7386], ["O", 0.0138, 0.4144, 0.4192], ["N", 0.3099, 0.4803, 0.1268], ["O", 0.4234, 0.5958, 0.6796], ["Si", 0.9634, 0.592, 0.7635], ["Si", 0.1694, 0.4395, 0.1223], ["O", 0.1667, 0.1975, 0.0359], ["Si", 0.4514, 0.2776, 0.8771], ["Si", 0.9503, 0.7092, 0.5325], ["Si", 0.238, 0.8255, 0.5535], ["O", 0.813, 0.112, 0.0841], ["Si", 0.7783, 0.9498, 0.6802], ["O", 0.8318, 0.7817, 0.227], ["O", 0.9783, 0.686, 0.6634], ["O", 0.1532, 0.278, 0.6289], ["Si", 0.8715, 0.1232, 0.2102], ["Si", 0.7934, 0.4571, 0.8826], ["O", 0.5389, 0.2161, 0.1902], ["N", 0.5705, 0.2247, 0.5919], ["O", 0.0188, 0.6571, 0.8725], ["Si", 0.184, 0.9509, 0.7868], ["Si", 0.029, 0.9552, 0.5788], ["O", 0.5511, 0.1878, 0.8342], ["Si", 0.6427, 0.3395, 0.5238], ["O", 0.4568, 0.8427, 0.3785], ["N", 0.2343, 0.1186, 0.2492], ["N", 0.1252, 0.5594, 0.1981], ["Si", 0.0735, 0.6168, 0.0779], ["N", 0.2483, 0.6701, 0.556], ["Si", 0.1334, 0.3907, 0.3559], ["N", 0.1323, 0.3349, 0.2143], ["O", 0.9777, 0.8392, 0.502], ["Si", 0.2815, 0.0087, 0.1614], ["Si", 0.6391, 0.8, 0.6646], ["Si", 0.5452, 0.9428, 0.3566], ["Si", 0.8849, 0.4726, 0.4302], ["Si", 0.5139, 0.5874, 0.5802], ["Si", 0.5937, 0.1405, 0.7128], ["N", 0.3204, 0.6765, 0.3128], ["O", 0.8323, 0.5606, 0.7926], ["Si", 0.2915, 0.1917, 0.3621], ["Si", 0.4201, 0.9217, 0.7061], ["Si", 0.4622, 0.1257, 0.5367], ["O", 0.1758, 0.2625, 0.4136], ["O", 0.5284, 0.049, 0.4456], ["O", 0.5932, 0.0835, 0.0317], ["O", 0.3884, 0.2838, 0.3304], ["N", 0.8906, 0.6077, 0.4654], ["O", 0.3341, 0.2087, 0.8743], ["O", 0.1571, 0.0842, 0.8251], ["N", 0.138, 0.317, 0.851], ["O", 0.7141, 0.5265, 0.9771], ["N", 0.2427, 0.4859, 0.3727], ["O", 0.5894, 0.459, 0.6088], ["N", 0.2451, 0.6765, 0.7975], ["O", 0.0959, 0.4816, 0.0053], ["O", 0.7331, 0.9593, 0.9227], ["Si", 0.7678, 0.9002, 0.2556], ["N", 0.1161, 0.8693, 0.8829], ["Si", 0.5071, 0.0946, 0.1364], ["Si", 0.4461, 0.4559, 0.0818], ["Si", 0.2828, 0.6047, 0.6866], ["O", 0.7056, 0.9244, 0.1349], ["O", 0.3225, 0.8897, 0.2124], ["O", 0.8239, 0.4444, 0.3045], ["Si", 0.3229, 0.8228, 0.334], ["O", 0.4988, 0.5686, 0.0215], ["O", 0.3261, 0.9487, 0.7999], ["O", 0.5134, 0.432, 0.201], ["O", 0.1783, 0.9739, 0.078], ["O", 0.4614, 0.3437, 0.9985], ["O", 0.6733, 0.892, 0.354], ["N", 0.3217, 0.1455, 0.5006], ["O", 0.6917, 0.899, 0.5795], ["O", 0.0047, 0.1469, 0.1933], ["Si", 0.511, 0.3175, 0.277], ["Si", 0.3081, 0.6003, 0.4408], ["O", 0.6975, 0.3837, 0.8012], ["N", 0.2221, 0.8648, 0.4205], ["Si", 0.7323, 0.8214, 0.9017], ["N", 0.0702, 0.0787, 0.5247], ["Si", 0.1445, 0.7233, 0.8774], ["O", 0.9889, 0.8667, 0.096], ["Si", 0.1308, 0.1948, 0.1713], ["Si", 0.5835, 0.4456, 0.7575], ["Si", 0.1483, 0.3837, 0.718], ["Si", 0.7581, 0.3311, 0.3496], ["N", 0.1553, 0.7237, 0.0287], ["O", 0.4784, 0.0545, 0.6657], ["O", 0.2496, 0.4674, 0.6772], ["O", 0.6088, 0.6867, 0.5911], ["Si", 0.2615, 0.567, 0.2448], ["O", 0.8537, 0.0054, 0.2805], ["O", 0.3811, 0.0717, 0.0872], ["Si", 0.7158, 0.0243, 0.0416], ["Si", 0.1972, 0.1951, 0.8984], ["O", 0.7097, 0.0689, 0.718]]}, "structure_after_r2scan": {"lattice_angstrom": [[11.747, -0.296, 0.329], [-0.296, 11.631, -0.246], [0.329, -0.246, 11.884]], "sites_fractional": [["Si", 0.1742, 0.1704, 0.5415], ["O", 0.8335, 0.7633, 0.967], ["Si", 0.0158, 0.397, 0.8914], ["N", 0.8813, 0.3803, 0.9288], ["N", 0.7847, 0.3626, 0.4915], ["N", 0.1421, 0.8978, 0.6605], ["O", 0.583, 0.5785, 0.8075], ["Si", 0.8845, 0.7554, 0.0895], ["O", 0.5241, 0.0131, 0.2344], ["Si", 0.1071, 0.8635, 0.0332], ["N", 0.6149, 0.3361, 0.374], ["O", 0.4624, 0.3807, 0.7823], ["N", 0.0381, 0.4558, 0.7564], ["N", 0.7459, 0.8284, 0.7513], ["Si", 0.604, 0.6115, 0.9405], ["O", 0.9129, 0.9882, 0.6685], ["O", 0.9368, 0.6308, 0.0969], ["O", 0.6249, 0.7502, 0.9413], ["O", 0.3621, 0.8736, 0.5926], ["O", 0.4477, 0.5643, 0.4623], ["O", 0.802, 0.2056, 0.2892], ["O", 0.5246, 0.8541, 0.7275], ["O", 0.016, 0.4088, 0.4337], ["N", 0.3053, 0.4798, 0.13], ["O", 0.4285, 0.6016, 0.6785], ["Si", 0.9737, 0.5825, 0.7588], ["Si", 0.1623, 0.4367, 0.1283], ["O", 0.1655, 0.2018, 0.0421], ["Si", 0.4474, 0.2822, 0.8765], ["Si", 0.9534, 0.7019, 0.5373], ["Si", 0.2335, 0.8211, 0.5602], ["O", 0.8289, 0.1084, 0.0884], ["Si", 0.7788, 0.9609, 0.6818], ["O", 0.8057, 0.7669, 0.2058], ["O", 0.9989, 0.6671, 0.6546], ["O", 0.1675, 0.2677, 0.64], ["Si", 0.8754, 0.1115, 0.2152], ["Si", 0.7876, 0.4576, 0.8723], ["O", 0.5399, 0.2248, 0.1827], ["N", 0.5705, 0.2311, 0.5912], ["O", 0.0212, 0.6511, 0.8685], ["Si", 0.18, 0.9503, 0.7928], ["Si", 0.0309, 0.954, 0.5887], ["O", 0.5446, 0.1921, 0.8315], ["Si", 0.641, 0.3447, 0.5186], ["O", 0.4403, 0.8604, 0.3797], ["N", 0.2405, 0.1241, 0.2478], ["N", 0.1222, 0.5622, 0.2037], ["Si", 0.0706, 0.6133, 0.0879], ["N", 0.2554, 0.6673, 0.5621], ["Si", 0.1347, 0.3845, 0.3657], ["N", 0.1294, 0.3331, 0.2243], ["O", 0.9706, 0.8364, 0.5202], ["Si", 0.2837, 0.0069, 0.163], ["Si", 0.639, 0.8072, 0.658], ["Si", 0.5401, 0.9512, 0.3501], ["Si", 0.8897, 0.4669, 0.4321], ["Si", 0.5157, 0.5896, 0.5741], ["Si", 0.5923, 0.1481, 0.7083], ["N", 0.3252, 0.678, 0.3161], ["O", 0.8385, 0.5552, 0.7817], ["Si", 0.2977, 0.1967, 0.3622], ["Si", 0.4164, 0.9252, 0.7022], ["Si", 0.4644, 0.1295, 0.5348], ["O", 0.1807, 0.262, 0.421], ["O", 0.5387, 0.0585, 0.4424], ["O", 0.6092, 0.0851, 0.0299], ["O", 0.3915, 0.2965, 0.3325], ["N", 0.8891, 0.6054, 0.4627], ["O", 0.3272, 0.2127, 0.8742], ["O", 0.1479, 0.0821, 0.8345], ["N", 0.1322, 0.3151, 0.858], ["O", 0.7084, 0.5321, 0.9662], ["N", 0.2402, 0.4883, 0.3736], ["O", 0.5869, 0.4643, 0.6038], ["N", 0.2505, 0.6816, 0.7998], ["O", 0.0869, 0.4737, 0.0171], ["O", 0.7577, 0.9609, 0.9211], ["Si", 0.7551, 0.8895, 0.243], ["N", 0.1174, 0.8661, 0.8909], ["Si", 0.5148, 0.0966, 0.1321], ["Si", 0.4437, 0.4593, 0.0857], ["Si", 0.288, 0.6064, 0.6886], ["O", 0.7016, 0.9232, 0.127], ["O", 0.3099, 0.8904, 0.2197], ["O", 0.8456, 0.431, 0.3026], ["Si", 0.3113, 0.8249, 0.3387], ["O", 0.4967, 0.5735, 0.024], ["O", 0.3221, 0.9545, 0.7988], ["O", 0.5125, 0.4412, 0.1992], ["O", 0.1781, 0.9737, 0.0855], ["O", 0.4601, 0.3465, 0.9989], ["O", 0.6576, 0.8854, 0.3425], ["N", 0.3273, 0.1469, 0.4943], ["O", 0.7002, 0.9074, 0.5778], ["O", 0.0107, 0.1343, 0.206], ["Si", 0.5159, 0.328, 0.2732], ["Si", 0.3133, 0.6017, 0.4414], ["O", 0.69, 0.3874, 0.7883], ["N", 0.2071, 0.8515, 0.4313], ["Si", 0.7409, 0.8219, 0.895], ["N", 0.0768, 0.0716, 0.5247], ["Si", 0.1455, 0.7208, 0.8818], ["O", 0.9806, 0.8619, 0.0963], ["Si", 0.1351, 0.1921, 0.1781], ["Si", 0.5803, 0.4513, 0.7515], ["Si", 0.1549, 0.3781, 0.7262], ["Si", 0.7628, 0.325, 0.3472], ["N", 0.1502, 0.7222, 0.031], ["O", 0.4765, 0.0586, 0.6603], ["O", 0.2568, 0.4656, 0.682], ["O", 0.6135, 0.6912, 0.581], ["Si", 0.2576, 0.5685, 0.2495], ["O", 0.8492, 0.9902, 0.2746], ["O", 0.3907, 0.0616, 0.0852], ["Si", 0.7278, 0.0247, 0.0401], ["Si", 0.1906, 0.1974, 0.9038], ["O", 0.7064, 0.0794, 0.7171]]}, "run_times": ["r²SCAN and HSE06 on the channel's crystal in our DFT code (4 atoms): 11 s on 16 vCPUs (Intel Xeon).", "melt, quench and vibrations of the glass with PET-MAD, 6 runs (118 atoms): 2,823 to 2,901 s each on 4 vCPUs (AMD EPYC).", "r²SCAN relaxation of the glass in our DFT code, 6 runs (118 atoms): 81 to 374 s each on 16 vCPUs (AMD EPYC, Intel Xeon).", "levels of the glass in our DFT code, once with HSE06 and twice with dielectric-dependent PBE0, 6 runs (118 atoms): 159 to 203 s each on 16 vCPUs (AMD EPYC).", "melt and quench of the insulator on the channel with PET-MAD, 10 runs (302 atoms): 615 to 4,286 s each on 16 vCPUs (AMD EPYC, Intel Xeon).", "r²SCAN relaxation of the stack in our DFT code, 10 runs (392 atoms): 285 to 813 s each on 16 vCPUs (AMD EPYC, Intel Xeon)."]}